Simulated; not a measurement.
{"formula": "LaMnGe3", "space_group": "I4mm", "property": "Bader charges", "method": {"name": "r²SCAN, with Bader's analysis of the density", "program": "our DFT code", "known_error": "In our tests on over 100 crystals, our DFT code's and VASP's mean charges of an element differed by 0.01 e in the median, and by about 0.3 e at most, in perchlorates, where our DFT code's match a calculation with all the electrons."}, "notes": ["Sites are numbered by element in the order of the structure's list, and are given only where an element's atoms differ by 0.05 e or more.", "A range is over the atoms of one site, which the magnetic order or its distortion makes unlike.", "A Bader charge is not an oxidation state: in a salt it's usually smaller, and in an alloy it also counts how the atoms share the space.", "Our own script averages the atoms' charges, and gives any maximum of the density on a bond between two like atoms of a non-metal or metalloid to those atoms.", "Electrons between the atoms, as in an electride, count as an atom's unless the density has a maximum there.", "The remaining notes are on the crystal's structure and ground state.", "A non-collinear magnetic order, of which none was calculated, may be lower.", "r²SCAN can give a metal moments that are too large, or that the real one lacks, and can choose the wrong order."], "caution": "The crystal's structure or ground state is in some doubt; see the notes after the results.", "values": {"mean_charges_e": {"La": 1.53, "Mn": 0.26, "Ge": -0.6}, "charges_of_unlike_sites_e": {"Mn": {"from": 0.23, "to": 0.29}, "Ge1": {"from": -0.71, "to": -0.64}, "Ge2": -0.56}, "mean_basin_volumes_Å3": {"La": 22.3, "Mn": 14.1, "Ge": 21.5}}, "structure": {"cell": {"a": 4.496, "c": 9.972}, "sites": [["La", "2a", 0, 0, 0], ["Mn", "2a", 0, 0, 0.3334], ["Ge", "2a", 0, 0, 0.5737], ["Ge", "4b", 0, 0.5, 0.2359]], "relaxed_in": "r²SCAN", "starting_structure": "a calculated one from the Alexandria database"}, "ground_state": {"method": "r²SCAN", "program": "our DFT code", "energy_above_hull_meV_per_atom": 115, "magnetic_order": "antiferromagnetic", "kind_of_order_is_decided_in_this_method": false}, "notes_on_the_results": {"notes": ["The remaining notes are on the crystal's structure and ground state.", "Another structure of this formula, one built by analogy with a form of LaCrGe₃, in space group P6_3/mmc, lies 65 meV per atom below the crystal.", "The magnetic order is undecided, since the lowest states are too close to rank with confidence.", "In its magnetic order, a distortion strains the crystal by up to 0.7% and shifts atoms by up to 0.07 Å, which is averaged out in the structure that is given."]}, "run_times": {"this_property": ["Our DFT code, r²SCAN single point with Bader charges (20 atoms, 256 k-points, spin-polarised): 3.5 min on 16 vCPUs (AMD EPYC)."]}}